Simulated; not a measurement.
{"formula": "Ca5RhPd2", "space_group": "Pbam", "property": "relaxed structure and formation energy", "method": {"name": "r²SCAN", "program": "dft", "known_error": "On alloys and other crystals with few anions or none in our tests, it missed measured formation enthalpies by 0.05 eV per atom and volumes by 1.5% on average. Its competing phases and elements may have used any of our builds. Put on one zero, their energies agreed within 0.13 meV per atom in nine of ten, but about one magnetic run in fifty ended in another state."}, "notes": ["A learned potential took the relaxation's first steps, and DFT finished it. No distortion of lower symmetry was looked for, except any that an order of spins or orbitals brings, so the crystal may be unstable against one.", "The hull is built from a list of measured and predicted phases of these elements, in the same method. Most of those were relaxed by a learned potential and then loosely by DFT, which in a few left the potential's cell as it was.", "In our tests the cohesive energies of 22 transition metals missed by 0.4 eV per atom on average, and a compound carries its elements' errors in proportion.", "The states at the Fermi level are averaged over about 0.1 eV.", "A label such as Ca1 counts that element's sites, in the structure's order.", "The formation energy is relative to fcc Ca, fcc Rh and fcc Pd (ferromagnetic in r²SCAN, unlike the real metal; the moments lower that metal by about 10 meV per Pd atom).", "Our list of phases has no other structure of this formula, so none was compared."], "structure": {"cell": {"a": 7.584, "b": 12.112, "c": 4.474}, "sites": [["Ca", "2a", 0, 0, 0], ["Ca", "4g", 0.1572, 0.2954, 0], ["Ca", "4h", 0.1784, 0.584, 0.5], ["Rh", "2c", 0, 0.5, 0], ["Pd", "4h", 0.0591, 0.8373, 0.5]], "relaxed_in": "r²SCAN", "before_relaxation": {"source": "a calculated one from the Alexandria database", "space_group": "Pbam", "cell": {"a": 7.649, "b": 12.155, "c": 4.489}, "sites": [["Ca", "2a", 0, 0, 0], ["Ca", "4g", 0.1568, 0.2946, 0], ["Ca", "4h", 0.1796, 0.5835, 0.5], ["Rh", "2c", 0, 0.5, 0], ["Pd", "4h", 0.06, 0.8368, 0.5]]}}, "values": {"formation_energy_eV_per_atom": -0.458, "energy_above_hull_meV_per_atom": 60, "cohesive_energy_eV_per_atom": 3.47, "band_gap_eV": 0.0, "states_at_fermi_level_per_eV_per_atom": 0.48, "unenhanced_sommerfeld_coefficient_mJ_per_K2_per_mol_of_atoms": 1.14, "density_g_per_cm3": 4.17, "volume_Å3_per_atom": 25.69, "magnetic_order": "none", "dimensions_of_bonding": 3, "is_polar": false, "nearest_neighbours_Å": {"Ca–Rh": 2.75, "Ca–Pd": 3.01}, "neighbours": {"Ca1": "4 Pd at 3.01 Å and 8 Ca (4 at 3.46, 2 at 3.59 and 2 at 3.77 Å)", "Ca2": "1 Rh at 2.75 Å, 4 Pd (2 at 3.14 and 2 at 3.21 Å) and 6 Ca at 3.59 to 3.77 Å", "Ca3": "2 Rh at 2.81 Å, 3 Pd (1 at 3.04, 1 at 3.20 and 1 at 3.59 Å) and 7 Ca at 3.39 to 3.69 Å", "Rh": "6 Ca (2 at 2.75 and 4 at 2.81 Å) [octahedron, angles 74 to 106°]", "Pd": "9 Ca (8 at 3.01 to 3.21 and 1 at 3.59 Å)"}, "lowest_mixture_of_other_formulas": [{"formula": "Ca3Pd2", "space_group": "R-3", "share_of_atoms": 0.625, "formation_energy_eV_per_atom": -0.621, "structure_is_from": "the Materials Project"}, {"formula": "Ca5Rh2", "space_group": "C2/c", "share_of_atoms": 0.328, "formation_energy_eV_per_atom": -0.333, "structure_is_from": "Alexandria"}, {"formula": "CaRh2", "space_group": "P6_3/mmc", "share_of_atoms": 0.047, "formation_energy_eV_per_atom": -0.448, "structure_is_by_analogy": true}], "energy_above_that_mixture_meV_per_atom": 60}, "notes_on_the_results": {"notes": ["No lower state came from starting with parallel spins."]}, "run_times": {"relaxation_and_ground_state": ["The learned potential PET-MAD, first guess at the structure, which DFT may not use (16 atoms): 15 s on 4 vCPUs (AMD EPYC).", "r²SCAN single point, 2 runs (16 atoms): 42 s (96 k-points, light settings) and 62 s (30 k-points, spin-polarised) on 4 vCPUs (Intel Xeon).", "r²SCAN single point, 3 runs (16 atoms): from 16 s (96 k-points, spin-polarised, light settings) to 22 s (240 k-points) on 16 vCPUs (Intel Xeon), summing to 60 s.", "r²SCAN relaxation (16 atoms, 135 k-points, 5 steps): 28 s on 16 vCPUs (Intel Xeon).", "r²SCAN single point with band energies (16 atoms, 112 k-points, bands at 134 k-points): 44 s on 16 vCPUs (Intel Xeon).", "Together these used 43 vCPU-minutes."]}}